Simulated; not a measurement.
{"formula": "ZnInGaO4", "space_group": "R3m", "property": "core-level shift in X-ray photoemission", "of": {"line": "Zn 2p", "reference": "zinc, in space group 194"}, "method": {"name": "r²SCAN without spin–orbit coupling, with a core electron taken out of one atom in a supercell of 112 atoms, and the valence electrons relaxed (ΔSCF). Our own script subtracts the reference crystal's result", "program": "VASP 6.6.1, with our DFT code and pydefect 0.10.1 for a charged supercell's images", "known_error": "In our tests on 16 lines of oxides with a gap, 11 shifts were 0.4 to 1.5 eV above the measured ones, by 1.1 on average, and the others, which were Ti's and those of the narrow-gap Bi₂O₂Se, were up to 0.8 below them."}, "notes": ["The hole leaves the supercell charged. The screening part includes a correction of +0.46 eV for its periodic images, with the electrons' permittivity of 4.1 that our DFT code gives in r²SCAN.", "Counted from the valence band's top, as the known error's measurements of such crystals are too, a shift tells as much of that top as of the atom's charge. Counted from the Fermi level, as most spectra are, the line would lie higher by up to that top's real distance from the conduction band. The top is r²SCAN's, whose error differs between kinds of state, so a small shift between two crystals with unlike tops may be the functional's.", "A positive shift is a higher binding energy than the reference's. The initial-state part is from the level's depth in the ground state, and the screening part is positive where the hole is screened less well than in the reference. Satellites, vibrations and surfaces are left out.", "The level's depth is from the crystal's own cell, and the screening part from two runs of the supercell with the same settings, with the hole and without. There the hole's atom is a species of its own, and the others may have softer PAW files.", "The reference was calculated at its measured structure.", "The remaining notes are on the crystal's structure and ground state.", "The gap of an oxide of Zn, Cd, In or tetravalent Sn in r²SCAN is often half the real one."], "structure": {"cell": {"a": 3.311, "c": 25.764}, "sites": [["Zn", "3a", 0, 0, 0], ["In", "3a", 0, 0, 0.2157], ["Ga", "3a", 0, 0, 0.4316], ["O", "3a", 0, 0, 0.0977], ["O", "3a", 0, 0, 0.3553], ["O", "3a", 0, 0, 0.5074], ["O", "3a", 0, 0, 0.9235]], "relaxed_in": "r²SCAN", "starting_structure": "a calculated one from the Materials Project"}, "values": {"binding_energy_from_the_valence_band_top_eV": 1019.46, "binding_energy_shift_eV": -2.34, "initial_state_part_eV": -4.5, "screening_part_eV": 2.16, "counted_from": "the valence band's top", "reference_counted_from": "the Fermi level"}, "ground_state": {"method": "r²SCAN", "program": "our DFT code", "energy_above_hull_meV_per_atom": 22, "magnetic_order": "none"}, "run_times": {"this_property": ["Our DFT code, r²SCAN DFPT permittivity and Born charges with their ground state (7 atoms, 338 k-points, further k-points of its own for the field's response): 18 s on 16 vCPUs (AMD EPYC).", "pydefect, image-charge correction: 2 s on 4 vCPUs (AMD EPYC).", "Its runs, timed or not, include those on its reference."]}}